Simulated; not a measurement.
{"formula": "Na3InBr4", "space_group": "P2/c", "property": "Bader charges", "method": {"name": "r²SCAN+rVV10, with Bader's analysis of the density", "program": "our DFT code", "known_error": "In our tests on over 100 crystals, our DFT code's and VASP's mean charges of an element differed by 0.01 e in the median, and by about 0.3 e at most, in perchlorates, where our DFT code's match a calculation with all the electrons."}, "notes": ["A Bader charge is not an oxidation state: in a salt it's usually smaller, and in an alloy it also counts how the atoms share the space.", "Our own script averages the atoms' charges, and gives any maximum of the density on a bond between two like atoms of a non-metal or metalloid to those atoms.", "The remaining notes are on the crystal's structure and ground state.", "The gap of a halide in r²SCAN+rVV10 is typically 25 to 35% too narrow, by our tests."], "values": {"mean_charges_e": {"Na": 0.88, "In": 0.71, "Br": -0.83}, "mean_basin_volumes_Å3": {"Na": 9.9, "In": 29.6, "Br": 41.9}}, "structure": {"cell": {"a": 7.515, "b": 8.663, "c": 7.391, "beta": 109.52}, "sites": [["Na", "2e", 0, 0.1163, 0.25], ["Na", "2e", 0, 0.6251, 0.25], ["Na", "2f", 0.5, 0.8778, 0.25], ["In", "2f", 0.5, 0.377, 0.25], ["Br", "4g", 0.22, 0.3557, 0.4994], ["Br", "4g", 0.248, 0.1154, 0.9898]], "relaxed_in": "r²SCAN+rVV10", "starting_structure": "a calculated one from the Alexandria database"}, "ground_state": {"method": "r²SCAN+rVV10", "program": "our DFT code", "energy_above_hull_meV_per_atom": 40, "magnetic_order": "none"}, "run_times": {"this_property": ["Our DFT code, r²SCAN+rVV10 single point with Bader charges (16 atoms, 90 k-points): 13 s on 16 vCPUs (Intel Xeon)."]}}